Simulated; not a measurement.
{"formula": "CoTiTeO6", "space_group": "P-31c", "property": "electric field gradients and quadrupole couplings", "method": {"name": "r²SCAN+U (U = 2.3 eV on Co and 1.4 eV on Ti)", "program": "dft", "known_error": "In our tests on 74 crystals, none a known magnet or with a U, 83 quadrupole couplings lay typically 10% from the measured ones, but small ones can be far off, and in four salts with nearly degenerate d orbitals Fe's Mössbauer splittings were mostly 1.6 to 3 times too large."}, "notes": ["The gradients are for atoms at rest. Vzz is the tensor's principal value of largest size. A coupling is the size of eQVzz/h, for the isotope's tabulated quadrupole moment Q (Stone, IAEA, INDC(NDS)-0833, 2021).", "Spin–orbit coupling is left out, which can move the gradients at and beside Te. In our tests it moved some heavy elements' by next to nothing, and Bi's in Bi₂Se₃ by over half.", "The gradients are those of the magnetic state, whose order, uneven filling of the orbitals or slight distortion can give a site a gradient or an asymmetry that the structure's symmetry forbids. Where it makes a site's atoms differ, the largest is given. An NQR line leaves out the hyperfine field of that order, which would split it.", "The remaining notes are on the crystal's structure and ground state.", "In our tests on oxides, the gap in r²SCAN with a U missed measured ones by 0.5 eV on average, and was about as often too wide as too narrow.", "r²SCAN+U can choose the wrong magnetic order, or give one to a crystal that really has none."], "caution": "The crystal's structure or ground state is in some doubt; see the notes after the results.", "structure": {"cell": {"a": 5.093, "c": 8.925}, "sites": [["Co", "2b", 0, 0, 0], ["Ti", "2c", "1/3", "2/3", 0.25], ["Te", "2d", "2/3", "1/3", 0.25], ["O", "12i", 0.006, 0.358, 0.6333]], "relaxed_in": "r²SCAN+U (U = 2.3 eV on Co and 1.4 eV on Ti)", "starting_structure": "a calculated one from the Alexandria database"}, "values": {"sites": {"Co": {"Vzz_1e21_V_per_m2": 8.34, "asymmetry": 0.0, "Vzz_axis": "along c", "isotope": "59Co", "quadrupole_coupling_size_MHz": 84.7, "highest_NQR_line_MHz": 18.1}, "Ti": {"Vzz_1e21_V_per_m2": 3.09, "asymmetry": 0.0, "isotope": "49Ti", "quadrupole_coupling_size_MHz": 18.4, "highest_NQR_line_MHz": 3.95}, "Te": {"Vzz_1e21_V_per_m2": 2.46, "asymmetry": 0.0}, "O": {"Vzz_1e21_V_per_m2": 9.69, "asymmetry": 0.66, "isotope": "17O", "quadrupole_coupling_size_MHz": 6.0, "highest_NQR_line_MHz": 1.68}}}, "ground_state": {"method": "r²SCAN+U", "program": "dft", "energy_above_hull_meV_per_atom": 51, "magnetic_order": "antiferromagnetic"}, "notes_on_the_results": {"notes": ["By Löwdin's projections, Co's d orbitals hold 7.17 electrons, and dxy + dx²−y² − (dxz + dyz)/2 − dz² is +0.30, with z along the axis of Vzz. These counts move charge from anions to cations, so they compare only between sites with like neighbours, and to about 0.03 electron. A positive imbalance makes Vzz more positive, but uneven p orbitals, which aren't counted, often outweigh it.", "The remaining notes are on the crystal's structure and ground state.", "The electrons with a U may settle in several states, and this is the lowest that a search found in this cell."]}, "run_times": {"this_property": ["r²SCAN+U single point with electric field gradients (18 atoms, 320 k-points, spin-polarised): 30 s on 16 vCPUs (AMD EPYC).", "r²SCAN+U single point (18 atoms, 320 k-points, spin-polarised): 31 s on 16 vCPUs (AMD EPYC).", "Together these used 16 vCPU-minutes."]}}